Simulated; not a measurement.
{"formula": "Li4NiMoO6", "space_group": "C2", "property": "band gap", "method": {"name": "HSE06, without phonons or spin–orbit coupling", "program": "dft", "known_error": "In our tests on 44 magnetic insulators of 3d metals, HSE06 missed the measured gap, mostly an edge of absorption, by 0.7 eV on average, and was usually too wide."}, "notes": ["The least direct gap is taken within one spin.", "Excitations within a partly filled d shell can absorb light far below this gap.", "Coordinates of k are in the reciprocal axes of the conventional cell.", "The remaining notes are on the crystal's structure and ground state.", "r²SCAN+U can choose the wrong magnetic order, or give one to a crystal that really has none."], "caution": "The crystal's structure or ground state is in some doubt; see the notes after the results.", "values": {"band_gap_eV": 2.98, "gap_type": "indirect", "valence_top_at": "zone-boundary point k = (0, 1, 0)", "conduction_bottom_at": "zone-boundary point k = (0.5, 0.5, −0.5)", "least_direct_gap_eV": 3.06, "least_direct_gap_at": "zone-boundary point k = (0, 1, 0)", "sizes_of_the_largest_moments_within_atomic_spheres_μB": {"Ni": 1.68}}, "structure": {"cell": {"a": 5.081, "b": 8.781, "c": 5.069, "beta": 109.78}, "sites": [["Li", "2a", 0, 0, 0], ["Li", "2a", 0, 0.3196, 0], ["Li", "2a", 0, 0.6686, 0], ["Li", "2b", 0, 0.162, 0.5], ["Ni", "2b", 0, 0.8292, 0.5], ["Mo", "2b", 0, 0.4955, 0.5], ["O", "4c", 0.2294, 0.6529, 0.7354], ["O", "4c", 0.2324, 0.4938, 0.2711], ["O", "4c", 0.2372, 0.3424, 0.7345]], "relaxed_in": "r²SCAN+U (U = 2.4 eV on Ni and 2.7 eV on Mo)", "starting_structure": "a calculated one from the Open Quantum Materials Database"}, "ground_state": {"method": "r²SCAN+U", "program": "dft", "energy_above_hull_meV_per_atom": 37, "band_gap_eV": 2.09, "magnetic_order": "ferromagnetic", "kind_of_order_is_decided_in_this_method": false}, "notes_on_the_results": {"notes": ["Both edges belong to the majority spin.", "The remaining notes are on the crystal's structure and ground state.", "The magnetic order is undecided, since the lowest states are too close to rank with confidence.", "The gap depends on the order: in r²SCAN+U and on the same k-points, another state, with opposed spins and no net moment, has a gap that is 0.19 eV wider."]}, "run_times": {"this_property": ["HSE06 single point with band energies (12 atoms, 4×4×4 k-mesh, bands at 2 k-points, spin-polarised): 17 s on 16 vCPUs (AMD EPYC)."]}}